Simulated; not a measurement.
{"formula": "V2FePt2", "space_group": "C2/m", "property": "relaxed structure and formation energy", "method": {"name": "r²SCAN", "program": "dft", "known_error": "On magnetic metals in our tests, it missed measured formation enthalpies by 0.08 eV per atom and volumes by 2% on average. Its competing phases and elements may have used any of our builds. Put on one zero, their energies agreed within 0.13 meV per atom in nine of ten, but about one magnetic run in fifty ended in another state."}, "notes": ["A learned potential took the relaxation's first steps, and DFT finished it. No distortion of lower symmetry was looked for, except any that an order of spins or orbitals brings, so the crystal may be unstable against one.", "The values with spin–orbit coupling rest on a further run, with no atom moved and the spins started along c. All the others leave it out.", "The hull is built from a list of measured and predicted phases of these elements, in the same method. Most of those were relaxed by a learned potential and then loosely by DFT, which in a few left the potential's cell as it was.", "In our tests the cohesive energies of 22 transition metals missed by 0.4 eV per atom on average, and a compound carries its elements' errors in proportion.", "The states at the Fermi level are averaged over about 0.1 eV.", "The formation energy is relative to bcc V, ferromagnetic bcc Fe and fcc Pt.", "Our list of phases has no other structure of this formula, so none was compared.", "r²SCAN puts the magnetic metals Cr, Fe and Co too low in energy beside many of their compounds, so one that has been made can seem unstable, most of all where that element is among its competing phases. In our tests, the formation energies of CoSb, Co₂P, Zr₂Co, HfCo₂, FeGe, FeSi and Cr₃Si lay about 0.1 to 0.2 eV per atom above measured ones, but those of Pt's alloys with Cr or Fe (CrPt₃, FePt, FePt₃ and Fe₃Pt) lay about as far below.", "r²SCAN can give a metal moments that are too large, or that the real one lacks, and can choose the wrong order."], "structure": {"cell": {"a": 8.454, "b": 3.831, "c": 5.964, "beta": 133.24}, "sites": [["V", "4i", 0.413, 0, 0.2122], ["Fe", "2a", 0, 0, 0], ["Pt", "4i", 0.2081, 0, 0.622]], "relaxed_in": "r²SCAN", "before_relaxation": {"source": "a calculated one from the Alexandria database", "space_group": "C2/m", "cell": {"a": 8.585, "b": 3.732, "c": 6.041, "beta": 134.07}, "sites": [["V", "4i", 0.4122, 0, 0.2005], ["Fe", "2a", 0, 0, 0], ["Pt", "4i", 0.205, 0, 0.617]]}}, "values": {"formation_energy_eV_per_atom": -0.418, "energy_above_hull_meV_per_atom": 129, "cohesive_energy_eV_per_atom": 5.49, "band_gap_eV": 0.0, "states_at_fermi_level_per_eV_per_atom": 0.88, "unenhanced_sommerfeld_coefficient_mJ_per_K2_per_mol_of_atoms": 2.06, "density_g_per_cm3": 12.93, "volume_Å3_per_atom": 14.07, "magnetic_order": "ferrimagnetic", "kind_of_order_is_decided_in_this_method": true, "net_moment_μB_per_formula_unit": 0.46, "formation_energy_with_spin_orbit_eV_per_atom": -0.415, "band_gap_with_spin_orbit_eV": 0.0, "states_at_fermi_level_with_spin_orbit_per_eV_per_atom": 0.89, "dimensions_of_bonding": 3, "is_polar": false, "nearest_neighbours_Å": {"V–Pt": 2.63, "V–Fe": 2.66}, "neighbours": {"V": "6 Pt at 2.63 to 2.74 Å, 3 V (1 at 2.65 and 2 at 2.85 Å) and 3 Fe (2 at 2.66 and 1 at 2.78 Å) [cuboctahedron]", "Fe": "6 V (4 at 2.66 and 2 at 2.78 Å) and 6 Pt (4 at 2.69 and 2 at 2.81 Å) [cuboctahedron]", "Pt": "6 V at 2.63 to 2.74 Å, 3 Fe (2 at 2.69 and 1 at 2.81 Å) and 3 Pt (1 at 2.74 and 2 at 2.78 Å) [cuboctahedron]"}, "shortest_distances_of_other_pairs_Å": {"Fe–Fe": 3.83}, "lowest_mixture_of_other_formulas": [{"formula": "VPt", "space_group": "Pmma", "share_of_atoms": 0.773, "formation_energy_eV_per_atom": -0.678, "structure_is_from": "the Materials Project"}, {"formula": "Fe8Pt", "space_group": "R-3", "share_of_atoms": 0.12, "formation_energy_eV_per_atom": -0.118, "structure_is_from": "our own calculations"}, {"formula": "VFe7", "space_group": "I4/mmm", "share_of_atoms": 0.107, "formation_energy_eV_per_atom": -0.08, "structure_is_from": "our own calculations"}], "energy_above_that_mixture_meV_per_atom": 129}, "run_times": {"relaxation_and_ground_state": ["The learned potential PET-OMat, first guess at the structure, which DFT may not use (5 atoms): 10 s on 4 vCPUs (AMD EPYC).", "r²SCAN single point (5 atoms, 144 k-points, spin-polarised): 2.5 min on 4 vCPUs (Intel Xeon).", "r²SCAN single point (10 atoms, 240 k-points, spin-polarised, light settings): 1.7 min on 16 vCPUs (AMD EPYC).", "r²SCAN relaxation, 5 runs (spin-polarised): from 12 s (10 atoms, 300 k-points, 6 steps) to 78 s (10 atoms, 300 k-points, 7 steps) on 16 vCPUs, summing to 2.8 min.", "r²SCAN single point, 7 runs (5 atoms, light settings): from 12 s (486 k-points) to 38 s (486 k-points, spin-polarised) on 4 vCPUs (Intel Xeon), summing to 2.6 min.", "r²SCAN single point, 15 runs (spin-polarised): from 7 s (10 atoms, 243 k-points, light settings) to 30 s (10 atoms, 768 k-points) on 16 vCPUs, summing to 3.5 min.", "r²SCAN single point with band energies (5 atoms, 1,536 k-points, bands at 814 k-points, spin-polarised): 14 s on 16 vCPUs (AMD EPYC).", "r²SCAN single point with density of states (5 atoms, 300 k-points, 2,400-point k-mesh for the density of states, spin-polarised): 13 s on 16 vCPUs (Intel Xeon).", "r²SCAN+SOC single point with density of states (5 atoms, 300 k-points, 2,400-point k-mesh for the density of states): 25 s on 16 vCPUs (AMD EPYC).", "Together these used 2.7 vCPU-hours."]}}